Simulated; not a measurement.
{"formula": "K2BiInI6", "space_group": "R3", "property": "phonon spectrum", "method": {"name": "harmonic phonons by finite displacements in r²SCAN+rVV10", "program": "The DFT code for the forces and phonopy 4.13 for the interpolation, with our own scripts for the force constants and sums", "known_error": "In our tests of r²SCAN on insulators without moments, the highest optical frequency at Γ, without any longitudinal shift, was typically 1.3% from the measured one (91 crystals) and the entropy at 298 K 1.2% (62), with nine in ten within about 6 and 4%, but one soft polar mode was 30% too low."}, "notes": ["The force constants are from frozen waves at 4 distinct wavevectors, on a superlattice that is at least 17 Å across.", "The LO–TO splitting is from Born charges and ε∞ found by perturbation theory with r²SCAN.", "The optical frequencies at Γ are without the shift of the longitudinal modes.", "The sums over the modes are given whether or not the crystal survives to each temperature, and leave out anharmonicity and thermal expansion.", "An instability between the calculated wavevectors could be missed, as could a weak one to a uniform strain.", "The Debye temperature is that of a Debye spectrum with the same mean frequency, and can lie far from the usual one, which rests on the sound waves.", "The dispersion's lines are in the reciprocal axes of the conventional cell, and run from Γ up to the wave that doubles the primitive cell. A point with * is interpolated, which is least sure for the lowest branches, and can make a real mode imaginary. At ζ = 0 the longitudinal modes have their shift for that direction.", "Wavevectors q are in the reciprocal axes of the conventional cell.", "The vibrations are calculated without spin–orbit coupling, which can shift them with such heavy atoms.", "The remaining notes are on the crystal's structure and ground state.", "The ground state's two gaps alone don't show whether spin–orbit coupling has inverted the bands.", "Without spin–orbit coupling, the gap in r²SCAN+rVV10 of a compound of Pb, Bi or Po can be far wider than the real one, as it is in PbTe and Bi₂Te₃.", "With spin–orbit coupling a gap in r²SCAN+rVV10 is usually too narrow, unless the bands are inverted, so it needn't be nearer the real one than the gap without."], "caution": "Some of these results are doubtful; see the notes after them.", "structure": {"cell": {"a": 8.529, "c": 21.701}, "sites": [["K", "3a", 0, 0, 0], ["K", "3a", 0, 0, 0.4898], ["Bi", "3a", 0, 0, 0.6971], ["In", "3a", 0, 0, 0.2023], ["I", "9b", 0.0096, 0.3979, 0.443], ["I", "9b", 0.0633, 0.7045, 0.2781]], "relaxed_in": "r²SCAN+rVV10", "starting_structure": "a calculated one from the Alexandria database"}, "values": {"has_imaginary_modes": null, "highest_frequency_cm-1": 135, "optical_frequencies_at_gamma_cm-1": [29, 30, 30, 37, 39, 39, 42, 43, 43, 52, 52, 62, 66, 68, 68, 80, 90, 92, 92, 99, 99, 104, 106, 106, 109, 109, 110], "highest_longitudinal_frequency_at_gamma_cm-1": 135, "frequencies_at_zone_boundary_cm-1": {"q = (1/2, 0, 1/2)": [7, 14, 20, 25, 26, 34, 38, 39, 43, 45, 48, 52, 57, 57, 58, 66, 67, 70, 86, 90, 94, 96, 100, 101, 104, 107, 107, 114, 120, 130], "q = (0, 1/2, 1)": [12, 17, 18, 20, 24, 28, 32, 35, 37, 40, 44, 47, 48, 54, 60, 66, 68, 71, 84, 87, 94, 98, 100, 102, 104, 106, 107, 110, 114, 118], "q = (0, 0, 3/2)": [14, 19, 19, 27, 27, 28, 41, 42, 42, 47, 47, 53, 56, 56, 56, 66, 67, 67, 88, 93, 93, 95, 100, 100, 107, 107, 110, 110, 114, 133]}, "dispersion_cm-1": {"(ζ, 0, 0)": {"ζ = 0": [0, 0, 0, 29, 30, 30, 37, 39, 40, 42, 43, 43, 52, 52, 62, 66, 68, 78, 80, 90, 92, 97, 99, 103, 104, 106, 109, 109, 110, 135], "ζ = 3/4*": [12, 15, 16, 26, 30, 32, 35, 40, 41, 44, 49, 49, 54, 55, 57, 65, 67, 72, 86, 90, 93, 95, 99, 102, 104, 107, 110, 112, 116, 128], "ζ = 3/2": [12, 17, 18, 20, 24, 28, 32, 35, 37, 40, 44, 47, 48, 54, 60, 66, 68, 71, 84, 87, 94, 98, 100, 102, 104, 106, 107, 110, 114, 118]}, "(ζ, ζ, 0)": {"ζ = 0": [0, 0, 0, 29, 30, 30, 37, 39, 40, 42, 43, 43, 52, 52, 62, 66, 68, 78, 80, 90, 92, 97, 99, 103, 104, 106, 109, 109, 110, 135], "ζ = 1/3*": [12, 15, 17, 22, 27, 30, 32, 38, 41, 44, 47, 48, 51, 57, 58, 66, 69, 72, 85, 90, 92, 95, 97, 101, 104, 106, 110, 112, 117, 124], "ζ = 1/2": [12, 17, 18, 20, 24, 28, 32, 35, 37, 40, 44, 47, 48, 54, 60, 66, 68, 71, 84, 87, 94, 98, 100, 102, 104, 106, 107, 110, 114, 118]}, "(0, 0, ζ)": {"ζ = 0": [0, 0, 0, 30, 30, 30, 37, 39, 39, 43, 43, 43, 52, 52, 62, 68, 68, 72, 89, 92, 92, 94, 99, 99, 106, 106, 109, 109, 110, 133], "ζ = 3/4*": [13, 15, 18, 26, 27, 30, 37, 39, 42, 44, 46, 49, 53, 53, 58, 68, 70, 71, 88, 88, 91, 95, 101, 102, 105, 107, 110, 110, 113, 133], "ζ = 3/2": [14, 19, 19, 27, 27, 28, 41, 42, 42, 47, 47, 53, 56, 56, 56, 66, 67, 67, 88, 93, 93, 95, 100, 100, 107, 107, 110, 110, 114, 133]}}, "density_of_states": {"bin_width_cm-1": 10, "percent_of_modes": [1, 9, 8, 9, 13, 9, 7, 3, 5, 11, 13, 7, 2, 1]}, "mean_frequency_cm-1": 66, "mean_frequency_by_element_cm-1": {"K": 91, "Bi": 76, "In": 60, "I": 57}, "debye_temperature_of_the_mean_frequency_K": 127, "widest_gap_cm-1": 0, "zero_point_energy_meV_per_atom": 12.3, "vibrational_free_energy_meV_per_atom": {"50 K": 8, "100 K": -5, "200 K": -47, "298 K": -101, "600 K": -313, "1000 K": -653}, "vibrational_entropy_J_per_K_mol_atoms": {"50 K": 17.3, "100 K": 31.7, "200 K": 48.1, "298 K": 57.9, "600 K": 75.3, "1000 K": 88.0}, "isochoric_heat_capacity_J_per_K_mol_atoms": {"50 K": 18.1, "100 K": 22.8, "200 K": 24.4, "298 K": 24.7, "600 K": 24.9, "1000 K": 24.9}, "isochoric_specific_heat_at_298_K_J_per_g_K": 0.212, "mean_on_site_force_constant_N_per_m": {"K": 21, "Bi": 89, "In": 27, "I": 32}, "rms_displacement_along_one_axis_at_298_K_Å": null, "rms_displacement_along_one_axis_at_0_K_Å": null, "rms_displacement_by_axis_at_298_K_Å": null}, "ground_state": {"method": "r²SCAN+rVV10", "program": "dft", "energy_above_hull_meV_per_atom": 54, "magnetic_order": "none"}, "notes_on_the_results": {"notes": ["The mode of 7 cm⁻¹ at q = (1/2, 0, 1/2) is within the calculation's noise of zero, and so might be imaginary.", "The zone's boundary is listed only where a wave doubles the cell. The softest mode there has 83% of its kinetic energy on I. I moves furthest.", "The spectrum has no gap wider than 6 cm⁻¹.", "A mode at Γ or on the zone's boundary is too soft, beside the calculation's noise, to be sure of its frequency or that it's real, so the displacements are unsettled and may be far off, and the sums at 50 to 200 K are less sure than the rest."]}, "run_times": {"this_property": ["r²SCAN+rVV10 single point (10 atoms, 4×4×4 k-mesh): 41 s on 4 vCPUs (Intel Xeon).", "r²SCAN+rVV10 single point, 92 runs: from 10 s (10 atoms, 4×4×4 k-mesh) to 66 s (20 atoms, 32 k-points) on 16 vCPUs, summing to 59 min.", "r²SCAN DFPT permittivity and Born charges with their ground state (10 atoms, 4×4×4 k-mesh, 6×6×6 k-mesh for the density and further k-points of its own for the field's response): 3.1 min on 16 vCPUs (Intel Xeon).", "phonopy, phonon spectrum and thermal properties from given force constants (10 atoms): 5 s on 4 vCPUs (AMD EPYC).", "phonopy, phonon density of states from given force constants (10 atoms): 4 s on 4 vCPUs (AMD EPYC).", "phonopy, phonon dispersion from given force constants (10 atoms): 3 s on 4 vCPUs (AMD EPYC).", "Together these used 17 vCPU-hours."]}}